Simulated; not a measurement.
{"formula": "SrLaMgTaO6", "space_group": "Pc", "property": "dielectric response", "method": {"name": "r²SCAN perturbation theory, at 0 K", "program": "dft", "known_error": "In our tests against measurements, in r²SCAN, electronic permittivities under 5, in transition metals' compounds, were typically 10% off (4 crystals), and static ones from 20 to 40 were 16% off (20, mostly measured at room temperature)."}, "notes": ["The indices and the reflectance, at normal incidence, hold well below the gap and above the vibrations, and the polarisability is by Clausius and Mossotti's relation. A single permittivity is a mean over directions, and the single index and the reflectance follow from the mean electronic permittivity. The principal indices are listed lowest first, and the birefringence is their spread.", "Tensors have x along a and y in the plane of a and b, and a Born tensor is that of the atom at its site's listed position, with a row for each direction of the field. An element's sites are numbered in the structure's order.", "The listed frequencies are harmonic, at Γ and transverse, with each degenerate set given once. Stability away from Γ wasn't calculated.", "The static permittivity is for a cell that keeps its shape, so it leaves out any part from a piezoelectric strain.", "The values leave out spin–orbit coupling.", "The remaining notes are on the crystal's structure and ground state.", "In a wide-gap oxide of Ti, V, Nb, Ta, Mo or W, the gap in r²SCAN is typically 0 to 15% below the measured edge of absorption, by our tests."], "structure": {"cell": {"a": 5.629, "b": 5.666, "c": 9.751, "beta": 125.24}, "sites": [["Sr", "2a", 0, 0.2248, 0], ["La", "2a", 0.4856, 0.2854, 0.4982], ["Mg", "2a", 0.2448, 0.248, 0.7501], ["Ta", "2a", 0.7448, 0.247, 0.2497], ["O", "2a", 0.0004, 0.4804, 0.7882], ["O", "2a", 0.068, 0.0427, 0.2914], ["O", "2a", 0.4407, 0.4652, 0.2169], ["O", "2a", 0.5013, 0.0345, 0.7092], ["O", "2a", 0.5651, 0.2691, 0.0067], ["O", "2a", 0.9074, 0.2355, 0.4943]], "relaxed_in": "r²SCAN", "starting_structure": "a calculated one from the Materials Project"}, "values": {"static_permittivity": 24.5, "electronic_permittivity": 4.17, "ionic_permittivity": 20.3, "refractive_index": 2.04, "principal_refractive_indices": [2.033, 2.036, 2.057], "birefringence": 0.025, "reflectance_below_the_gap": 0.117, "electronic_polarisability_Å3_per_formula_unit": 15.6, "static_permittivity_tensor": [[23.1, 0, 0.8], [0, 25.3, 0], [0.8, 0, 25.0]], "electronic_permittivity_tensor": [[4.22, 0, 0.03], [0, 4.14, 0], [0.03, 0, 4.14]], "born_charges_e": [{"site": "Sr", "mean": 2.5, "tensor": [[2.58, 0.1, 0.06], [0.04, 2.49, 0.03], [-0.07, 0.08, 2.45]]}, {"site": "La", "mean": 4.26, "tensor": [[4.44, 0.26, 0.28], [0.25, 4.18, -0.01], [-0.17, 0.25, 4.16]]}, {"site": "Mg", "mean": 2.49, "tensor": [[2.48, 0.11, -0.14], [-0.06, 2.5, 0.04], [0.1, 0.04, 2.48]]}, {"site": "Ta", "mean": 5.87, "tensor": [[5.94, -0.04, -0.2], [0.32, 5.77, -0.2], [0.43, 0.03, 5.89]]}, {"site": "O1", "mean": -2.5, "tensor": [[-2.57, 0.58, -0.43], [0.6, -2.81, 0.11], [-0.49, 0.09, -2.11]]}, {"site": "O2", "mean": -2.53, "tensor": [[-3.06, 0.5, -0.47], [0.55, -2.41, 0.03], [-0.55, -0.06, -2.11]]}, {"site": "O3", "mean": -2.48, "tensor": [[-2.9, 0.62, 0.05], [0.56, -2.45, 0.37], [-0.02, 0.29, -2.09]]}, {"site": "O4", "mean": -2.56, "tensor": [[-2.3, 0.57, -0.07], [0.62, -3.27, 0.63], [-0.11, 0.59, -2.12]]}, {"site": "O5", "mean": -2.49, "tensor": [[-1.9, 0.08, 0.35], [0.08, -2.24, 0.21], [0.32, 0.27, -3.33]]}, {"site": "O6", "mean": -2.56, "tensor": [[-2.69, 0.14, 0.57], [0.11, -1.75, 0.09], [0.56, 0.06, -3.23]]}], "infrared_active_frequencies_cm-1": [80, 83, 96, 97, 117, 119, 129, 132, 134, 143, 143, 144, 149, 160, 161, 164, 176, 178, 244, 247, 249, 253, 260, 265, 267, 276, 294, 304, 305, 310, 317, 319, 344, 351, 352, 356, 363, 383, 406, 410, 426, 434, 440, 466, 491, 556, 557, 564, 566, 567, 577, 584, 588, 592, 688, 769, 783], "permittivity_that_each_adds": [0.07, 0.04, 0.29, 0.04, 0.62, 0.13, 1.94, 0.12, 2.25, 0.7, 0.6, 0.07, 1.33, 1.29, 0.01, 0.32, 0.0, 0.05, 0.51, 0.72, 0.12, 0.19, 0.92, 1.09, 1.6, 0.72, 0.07, 0.78, 0.32, 0.04, 0.92, 0.26, 0.29, 0.38, 0.38, 0.26, 0.05, 0.01, 0.01, 0.01, 0.01, 0.01, 0.0, 0.0, 0.0, 0.07, 0.01, 0.03, 0.22, 0.01, 0.02, 0.17, 0.22, 0.01, 0.0, 0.0, 0.0], "other_optical_frequencies_cm-1": [], "highest_polar_longitudinal_frequency_cm-1": 784}, "ground_state": {"method": "r²SCAN", "program": "dft", "energy_above_hull_meV_per_atom": 0, "magnetic_order": "none"}, "notes_on_the_results": {"notes": ["Of the 20.3 that the ions add to the mean permittivity, 2.25 comes from the vibration at 134 cm⁻¹ (kinetic energy 52% O and 40% La) and 1.94 from that at 129 cm⁻¹ (63% La, 16% O and 11% Sr). The lowest vibration that adds 0.1 or more is at 96 cm⁻¹ (59% Sr, 20% Ta and 18% O), and adds 0.29. The polar vibrations' mean frequency, weighted by what each adds and taken over inverse squares, is 175 cm⁻¹.", "The lowest optical vibration's kinetic energy is 72% La and 19% Ta, and the highest one's 100% O."]}, "run_times": {"this_property": ["r²SCAN DFPT Γ-point phonons, permittivity and Born charges with their ground state (20 atoms, 36 k-points, further k-points of its own for the field's response): 65 s on 16 vCPUs (AMD EPYC)."]}}